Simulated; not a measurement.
{"formula": "C13H10CdCl2N6", "space_group": "P-1", "property": "electric field gradients and quadrupole couplings", "method": {"name": "r²SCAN+rVV10", "program": "dft", "known_error": "In our tests on 74 crystals, 83 quadrupole couplings of various elements lay typically 10% from the measured ones, and within 25% four times in five, though small ones can be far off."}, "notes": ["The gradients are for atoms at rest. Vzz is the tensor's principal value of largest size. A coupling is the size of eQVzz/h, for the isotope's tabulated quadrupole moment Q (Stone, IAEA, INDC(NDS)-0833, 2021). A site's number counts its element's sites in the structure's order.", "Our tests had no ²H, and no ¹⁴N in a molecule. Where water or a CH₃, NH₃ or NH₄ group turns, a measured coupling is an average, and can be far smaller.", "The remaining notes are on the crystal's structure and ground state.", "In a crystal of molecules, the gap in r²SCAN+rVV10 was typically 35 to 45% narrower than by G₀W₀ in our tests."], "caution": "Some of these results are doubtful; see the notes after them.", "structure": {"cell": {"a": 8.69, "b": 9.081, "c": 10.26, "alpha": 83.24, "beta": 63.96, "gamma": 81.99}, "sites": [["Cd", "2i", 0.2131, 0.3897, 0.2879], ["C", "2i", 0.0669, 0.4551, 0.8167], ["C", "2i", 0.0908, 0.8344, 0.6573], ["C", "2i", 0.0936, 0.2197, 0.9064], ["C", "2i", 0.1021, 0.7136, 0.1847], ["C", "2i", 0.1214, 0.6075, 0.7735], ["C", "2i", 0.2149, 0.8894, 0.6843], ["C", "2i", 0.2273, 0.7454, 0.2371], ["C", "2i", 0.2476, 0.6527, 0.8043], ["C", "2i", 0.2647, 0.8893, 0.2358], ["C", "2i", 0.2934, 0.797, 0.7599], ["C", "2i", 0.3785, 0.9116, 0.2914], ["C", "2i", 0.4084, 0.6489, 0.3425], ["C", "2i", 0.453, 0.7893, 0.3449], ["N", "2i", 0.0315, 0.8214, 0.1236], ["N", "2i", 0.0432, 0.6976, 0.7021], ["N", "2i", 0.0637, 0.573, 0.2087], ["N", "2i", 0.1509, 0.3567, 0.8726], ["N", "2i", 0.1695, 0.1198, 0.9702], ["N", "2i", 0.2977, 0.6272, 0.2911], ["H", "2i", 0.0272, 0.9022, 0.5972], ["H", "2i", 0.1263, 0.0178, 1.0093], ["H", "2i", 0.205, 0.982, 0.1927], ["H", "2i", 0.2474, 1.0021, 0.6453], ["H", "2i", 0.2588, 0.1553, 0.9957], ["H", "2i", 0.3061, 0.5764, 0.8631], ["H", "2i", 0.3891, 0.8344, 0.7858], ["H", "2i", 0.4057, 1.0238, 0.2935], ["H", "2i", 0.4619, 0.5499, 0.3846], ["H", "2i", 0.4574, 0.2, 0.6102], ["Cl", "2i", 0.2354, 0.2591, 0.5018], ["Cl", "2i", 0.4255, 0.2597, 0.0727]], "relaxed_in": "r²SCAN+rVV10", "starting_structure": "a measured one from the Crystallography Open Database"}, "values": {"sites": {"Cd": {"Vzz_1e21_V_per_m2": -8.23, "asymmetry": 0.56}, "C1": {"Vzz_1e21_V_per_m2": 3.39, "asymmetry": 0.46}, "C2": {"Vzz_1e21_V_per_m2": 3.08, "asymmetry": 0.7}, "C3": {"Vzz_1e21_V_per_m2": 2.88, "asymmetry": 0.16}, "C4": {"Vzz_1e21_V_per_m2": 3.44, "asymmetry": 0.46}, "C5": {"Vzz_1e21_V_per_m2": 2.25, "asymmetry": 0.79}, "C6": {"Vzz_1e21_V_per_m2": 3.49, "asymmetry": 0.09}, "C7": {"Vzz_1e21_V_per_m2": 2.14, "asymmetry": 0.84}, "C8": {"Vzz_1e21_V_per_m2": 3.42, "asymmetry": 0.15}, "C9": {"Vzz_1e21_V_per_m2": 3.24, "asymmetry": 0.12}, "C10": {"Vzz_1e21_V_per_m2": 4.18, "asymmetry": 0.09}, "C11": {"Vzz_1e21_V_per_m2": 4.02, "asymmetry": 0.06}, "C12": {"Vzz_1e21_V_per_m2": 3.07, "asymmetry": 0.73}, "C13": {"Vzz_1e21_V_per_m2": 3.48, "asymmetry": 0.08}, "N1": {"Vzz_1e21_V_per_m2": -7.15, "asymmetry": 0.33, "isotope": "14N", "quadrupole_coupling_size_MHz": 3.53, "highest_NQR_line_MHz": 2.94}, "N2": {"Vzz_1e21_V_per_m2": -7.98, "asymmetry": 0.22, "isotope": "14N", "quadrupole_coupling_size_MHz": 3.94, "highest_NQR_line_MHz": 3.17}, "N3": {"Vzz_1e21_V_per_m2": -5.88, "asymmetry": 0.42, "isotope": "14N", "quadrupole_coupling_size_MHz": 2.91, "highest_NQR_line_MHz": 2.49}, "N4": {"Vzz_1e21_V_per_m2": -8.12, "asymmetry": 0.13, "isotope": "14N", "quadrupole_coupling_size_MHz": 4.01, "highest_NQR_line_MHz": 3.14}, "N5": {"Vzz_1e21_V_per_m2": -6.32, "asymmetry": 0.38, "isotope": "14N", "quadrupole_coupling_size_MHz": 3.12, "highest_NQR_line_MHz": 2.64}, "N6": {"Vzz_1e21_V_per_m2": -7.62, "asymmetry": 0.18, "isotope": "14N", "quadrupole_coupling_size_MHz": 3.77, "highest_NQR_line_MHz": 3.0}, "H1": {"Vzz_1e21_V_per_m2": 2.8, "asymmetry": 0.06, "isotope": "2H", "quadrupole_coupling_size_MHz": 0.193, "highest_NQR_line_MHz": 0.148}, "H2": {"Vzz_1e21_V_per_m2": 3.17, "asymmetry": 0.19, "isotope": "2H", "quadrupole_coupling_size_MHz": 0.219, "highest_NQR_line_MHz": 0.175}, "H3": {"Vzz_1e21_V_per_m2": 2.94, "asymmetry": 0.04, "isotope": "2H", "quadrupole_coupling_size_MHz": 0.203, "highest_NQR_line_MHz": 0.154}, "H4": {"Vzz_1e21_V_per_m2": 2.79, "asymmetry": 0.05, "isotope": "2H", "quadrupole_coupling_size_MHz": 0.193, "highest_NQR_line_MHz": 0.147}, "H5": {"Vzz_1e21_V_per_m2": 3.15, "asymmetry": 0.17, "isotope": "2H", "quadrupole_coupling_size_MHz": 0.218, "highest_NQR_line_MHz": 0.173}, "H6": {"Vzz_1e21_V_per_m2": 2.78, "asymmetry": 0.02, "isotope": "2H", "quadrupole_coupling_size_MHz": 0.192, "highest_NQR_line_MHz": 0.145}, "H7": {"Vzz_1e21_V_per_m2": 2.79, "asymmetry": 0.03, "isotope": "2H", "quadrupole_coupling_size_MHz": 0.193, "highest_NQR_line_MHz": 0.146}, "H8": {"Vzz_1e21_V_per_m2": 2.83, "asymmetry": 0.05, "isotope": "2H", "quadrupole_coupling_size_MHz": 0.196, "highest_NQR_line_MHz": 0.149}, "H9": {"Vzz_1e21_V_per_m2": 2.8, "asymmetry": 0.07, "isotope": "2H", "quadrupole_coupling_size_MHz": 0.193, "highest_NQR_line_MHz": 0.148}, "H10": {"Vzz_1e21_V_per_m2": 2.76, "asymmetry": 0.05, "isotope": "2H", "quadrupole_coupling_size_MHz": 0.191, "highest_NQR_line_MHz": 0.146}, "Cl1": {"Vzz_1e21_V_per_m2": 10.6, "asymmetry": 0.13, "Vzz_axis": "towards a neighbouring Cd", "isotope": "35Cl", "quadrupole_coupling_size_MHz": 21.0, "highest_NQR_line_MHz": 10.5}, "Cl2": {"Vzz_1e21_V_per_m2": 9.33, "asymmetry": 0.3, "Vzz_axis": "towards a neighbouring Cd", "isotope": "35Cl", "quadrupole_coupling_size_MHz": 18.4, "highest_NQR_line_MHz": 9.35}}}, "ground_state": {"method": "r²SCAN+rVV10", "program": "dft", "energy_above_hull_meV_per_atom": 182, "magnetic_order": "none"}, "notes_on_the_results": {"notes": ["By Löwdin's projections, Cl1's p orbital along the axis of Vzz holds 1.81 electrons, and the two across it 1.96 each on average; Cl2's p orbital along the axis of Vzz holds 1.83 electrons, and the two across it 1.94 each on average. These counts move charge from anions to cations, so they compare only between sites with like neighbours, and to about 0.03 electron. In our tests an imbalance of under 0.2 electron followed the gradient poorly.", "Where the asymmetry is near 1, Vzz's sign and axis say little."]}, "run_times": {"this_property": ["r²SCAN+rVV10 single point with electric field gradients (64 atoms, 64 k-points): 46 s on 16 vCPUs (Intel Xeon).", "r²SCAN+rVV10 single point (64 atoms, 64 k-points): 66 s on 16 vCPUs (Intel Xeon).", "Together these used 30 vCPU-minutes."]}}